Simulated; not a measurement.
{"formula": "FeCoAl2", "space_group": "P4/mmm", "property": "optical response and colour of a metal", "method": {"name": "r²SCAN", "program": "dft", "known_error": "In our tests on 21 metals, its reflectance near 633 nm missed the measured one by 4 percentage points in the median, but by 19 to 28 in copper, TiN and AuAl₂, and in an earlier test by 38 in VN."}, "notes": ["The spectrum is that of independent particles, without local fields or spin–orbit coupling. The free electrons' damping isn't calculated, but taken as 0.1 eV. The transitions between bands are smeared by 0.1 eV, and their lifetimes, which would smooth peaks and dips, are left out.", "A reflectance is a flat surface's at normal incidence, and the colour is that of its mirror reflection in daylight. They and ε are means over polarisations. The film is free-standing and has that mean ε, and the sunlight is AM1.5G. The sphere is far smaller than the wavelength, and a value for a range is a mean over photon energy.", "These are the figures of the magnetic order that is given, and can change much with that order. The plasma energy and colour can be far off if the moments are false.", "The lowest plasmon is taken as the first energy at which ε₁ rises through zero with an ε₂ under 2, or under 5 if that zero is sharp. The strongest peak of energy loss can lie far higher. Over 8 eV ε₁ often grazes zero, so the plasmon can be many eV wide, and another zero could have counted. Its energy hasn't been tested against measurement.", "The remaining notes are on the crystal's structure and ground state.", "r²SCAN puts the magnetic metals Cr, Fe and Co too low in energy beside many of their compounds, so one that has been made can seem unstable, most of all where that element is among its competing phases.", "r²SCAN can give a metal moments that are too large, or that the real one lacks, and can choose the wrong order."], "caution": "The crystal's structure or ground state is in some doubt; see the notes after the results.", "values": {"unscreened_plasma_energy_of_free_electrons_eV": 4.61, "least_unscreened_plasma_energy_over_polarisations_eV": 4.34, "polarisation_of_plasmon_and_onset": "along c", "lowest_plasmon_eV": 18.69, "interband_onset_eV": null, "reflectance_percent": {"450 nm": 42, "550 nm": 45, "633 nm": 52, "650 nm": 52}, "permittivity_at_633_nm": {"ε1": -0.34, "ε2": 18}, "interband_ε2": {"0.5 eV": 16, "0.75 eV": 18, "1 eV": 22, "1.25 eV": 20, "1.5 eV": 21, "2 eV": 17, "3 eV": 10, "5 eV": 8.6}, "plasmonic_quality_−ε1/ε2_at_633_nm": 0.02, "colour_CIELAB": {"L*": 74, "a*": 4, "b*": 5, "C*": 6}, "sunlight_absorbed_by_an_opaque_piece_percent": 47, "daylight_through_a_10_nm_film_percent": 32, "width_of_hyperbolic_range_eV": 0.0, "absorption_of_a_small_sphere_in_water_um2_per_um3": {"400 to 700 nm": 18, "700 to 1350 nm": 6.0}, "mean_interband_ε2_from_800_to_2500_nm": 20}, "structure": {"cell": {"a": 4.066, "c": 2.848}, "sites": [["Fe", "1a", 0, 0, 0], ["Co", "1c", 0.5, 0.5, 0], ["Al", "2e", 0, 0.5, 0.5]], "relaxed_in": "r²SCAN", "starting_structure": "a calculated one from the Open Quantum Materials Database"}, "ground_state": {"method": "r²SCAN", "program": "dft", "energy_above_hull_meV_per_atom": 44, "magnetic_order": "ferrimagnetic"}, "notes_on_the_results": {"notes": ["The DFT code chose how many empty bands to sum for the spectrum, and its ε₁ includes the higher ones' part at each photon energy. The spectrum's run starts from the saved density of an earlier SCF, which was checked to have the ground state's energy and moments. That SCF may have taken several tries, with other starts or solvers. Those count in the run's time, but not in its input, iterations or warnings.", "The free electrons' plasma energy is 4.61 eV (4.3 across c and 5.1 along c). The plasmon is given for light polarised along c, where the crystal conducts best. That polarisation's ε₁ first rises through zero at 2.19 eV, but with an ε₂ of 10 that is too damped to count as a plasmon. The lowest zero that is sharp, or has little loss, is the plasmon at 18.69 eV.", "Up to 8 eV, the mean ε₂ of the transitions between bands has local peaks of 22 at 1.0 eV and 12 at 5.6 eV. For light polarised along c, the ε₂ of the transitions between bands is already over 1 at 0.3 eV, the lowest energy that is looked at, so no onset is given. A clear window, in which it stays under 1 just above the plasmon, is looked for only where the plasmon lies under 5 eV.", "At 633 nm, by axis, ε is 0.91 + 20i across c and −2.8 + 13i along c.", "Between 0.5 and 5 eV, a small sphere of it in water absorbs with its most prominent peak at 3.80 eV, where its cross-section for each volume is 38 μm² per μm³ and ε is 0.50 + 6.7i for the polarisation that absorbs most. The sphere's plasmon needs ε₁ near −3.5 and a small ε₂.", "From 0.91 eV to 2.00 eV, ε₁ is negative for one polarisation and positive for another, and that is the widest of several such stretches. But to count as hyperbolic it has to be larger in size than ε₂ in both, and no such range is 0.05 eV wide. Within that stretch it comes nearest at 1.24 eV, where ε is 7.5 + 19i across c and −10 + 26i along c.", "ε₁ only grazes zero at the plasmon of 18.69 eV, so a small change in ε₁ would remove that crossing. At energies just above the plasmon it stays under 0.02, and it turns negative again at 19.04 eV. Its widest positive stretch after that is from 19.98 eV to the spectrum's end, at 24.00 eV.", "The remaining notes are on the crystal's structure and ground state.", "Another structure of this formula, one built by analogy with a form of CoNiAl₂, in space group P4/mmm too but with its atoms arranged differently, lies 29 meV per atom below the crystal."]}, "run_times": {"this_property": ["r²SCAN single point with independent-particle optics (4 atoms, 4,536 k-points, k·p interpolation between the k-points, spin-polarised): 9.9 min on 16 vCPUs (Intel Xeon)."]}}